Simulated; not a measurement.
{"series": "ZrO2 with 2 Ce on cation sites, in a cell of 32 formula units, as a (111) film", "what_changes": "the strain", "about": "These values are gathered from the members' own records, and the series may have further members that aren't given here. A pair of members is compared in the methods that have both. The methods disagree on it if two put it in opposite orders, each by more than any stated margin, and it's otherwise too close to tell if one is within that margin. Signs are counted likewise. A percentage is null where the mean size is within the margin. Agreement between methods doesn't show that they're right.", "quantities": [{"quantity": "the monoclinic (P2₁/c) phase's energy over that of the polar phase in the film's named orientation, in meV per formula unit"}, {"quantity": "the tetragonal (P4₂/nmc) phase's energy over that of the polar phase in the film's named orientation, in meV per formula unit"}, {"quantity": "the best-oriented polar phase's energy over that of the polar phase in the film's named orientation, in meV per formula unit"}, {"quantity": "the polar phase's gap, in eV", "methods_and_checks": ["DFT, from structures that the learned potential PET-MAD proposed. Each semilocal functional has its own relaxations, and any other method is a single point on those of r²SCAN+rVV10. A film is a bulk cell, strained from its own composition's stress-free polar phase. The gap counts a defect's level. The nearest checks against measurements follow. The HSE06 gap, against a film of Hf0.5Zr0.5O2: 6% too high on 1 value (mark 10%). This met our marks."], "agreement": {"margin": 0.03, "all methods": {"on_each_pair's_order": {"agree": 14, "disagree": 0, "too_close_to_tell": 7}}}}, {"quantity": "the barrier to uniform reversal by the tetragonal structure, in meV per formula unit"}, {"quantity": "the barrier to uniform reversal across the cation planes, in meV per formula unit"}, {"quantity": "the barrier on the lowest free path found, in meV per formula unit"}, {"quantity": "the polarisation that reverses by the tetragonal structure, in μC/cm²", "methods_and_checks": ["DFT, from structures that the learned potential PET-MAD proposed. Each semilocal functional has its own relaxations, and any other method is a single point on those of r²SCAN+rVV10. A film is a bulk cell, strained from its own composition's stress-free polar phase. The nearest checks against measurements follow, for r²SCAN+rVV10. The polarisation by the tetragonal route, against spontaneous ones inferred from Y-doped HfO2 films: 12% off on 3 values (mark 20%). This met our marks. That polarisation, against √3 times the remanent one of (111) HfO2 films with Ce, Y or Zr: 2.1 times as large on 5 values (mark 20%); the changes are 46% off; 2 of 2 go the right way. This missed our marks. A remanent value counts only the part of a film that is polar and switches."], "agreement": {"margin": 0.3, "all methods": {"on_each_pair's_order": {"agree": 21, "disagree": 0}}}}, {"quantity": "the polarisation that reverses across the cation planes, in μC/cm²", "methods_and_checks": ["DFT, from structures that the learned potential PET-MAD proposed. Each semilocal functional has its own relaxations, and any other method is a single point on those of r²SCAN+rVV10. A film is a bulk cell, strained from its own composition's stress-free polar phase. The nearest checks against measurements follow, for r²SCAN+rVV10. The polarisation by the tetragonal route, against spontaneous ones inferred from Y-doped HfO2 films: 12% off on 3 values (mark 20%). This met our marks. That polarisation, against √3 times the remanent one of (111) HfO2 films with Ce, Y or Zr: 2.1 times as large on 5 values (mark 20%); the changes are 46% off; 2 of 2 go the right way. This missed our marks. A remanent value counts only the part of a film that is polar and switches."], "agreement": {"margin": 0.3, "all methods": {"on_each_pair's_order": {"agree": 20, "disagree": 0, "too_close_to_tell": 1}}}}]}